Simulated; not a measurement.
{"formula": "RbZr2(PO4)3", "space_group": "R-3c", "property": "point defect", "of": {"defect": "Zr vacancy"}, "method": {"name": "HSE06 supercell at one k-point, with the atoms held where r²SCAN left them after a search in PBEsol, and corrected for its size", "program": "VASP 6.6.1, with our DFT code for the band gap and the permittivities, and pydefect 0.10.1 for the correction", "known_error": "This sort of defect wasn't checked systematically, but donors' levels deeper than 0.1 eV were 0.3 eV from measured ones on average, and anion vacancies' 0.5 eV; it binds localised holes less deeply than our study in r²SCAN, by up to 2 eV in the widest gaps."}, "notes": ["Charges from +4 to −4 were calculated, in a supercell of 108 atoms whose images lie 9.6 Å apart. There, at one mean-value k-point, away from Γ, VASP relaxed 76 defect structures with PBEsol, and then, with r²SCAN, the best at each charge that the defect held. A relaxation stops, often at its first step in the second functional, once it is predicted to gain under 4 meV more in the first or 8 meV in the second, and that gain is counted. One that runs out of steps may have up to 50 meV left. The size correction (after Kumagai and Oba) uses a static permittivity of 9.5 to 9.7 by axis.", "VASP then ran HSE06 on six of the defect's structures and on the perfect cell, with the atoms held. Those are the states that were stable in r²SCAN or might become so, and the hybrid hasn't tested any other charge. The valence-band top is the perfect cell's highest level, moved by r²SCAN's step from its k-point to the true top, and the gap of 6.3 eV is HSE06's by our DFT code.", "Only the nearest neighbours are listed, so longer bonds may be left out.", "The remaining notes are on the crystal's structure and ground state.", "The gap in r²SCAN is typically 20 to 30% too narrow, by our tests."], "caution": "Some of these results are doubtful; see the notes after them.", "structure": {"cell": {"a": 8.707, "c": 24.529}, "sites": [["Rb", "6b", 0, 0, 0], ["Zr", "12c", 0, 0, 0.1511], ["P", "18e", 0.2848, 0, 0.25], ["O", "36f", 0.0262, 0.2017, 0.9004], ["O", "36f", 0.0548, 0.2143, 0.2009]], "relaxed_in": "r²SCAN", "starting_structure": "a calculated one from the Materials Cloud three-dimensional crystals database, as copied in the data set Massive Atomic Diversity"}, "values": {"host_band_gap_eV": 6.33, "stable_charges": null, "transition_levels": [{"charges": "+3/0", "above_valence_band_eV": null, "below_conduction_band_eV": null}, {"charges": "0/-2", "above_valence_band_eV": 2.2, "below_conduction_band_eV": 4.12}, {"charges": "-2/-3", "above_valence_band_eV": 2.76, "below_conduction_band_eV": 3.57}, {"charges": "-3/-4", "above_valence_band_eV": 2.8, "below_conduction_band_eV": 3.53}]}, "ground_state": {"method": "r²SCAN", "program": "our DFT code", "energy_above_hull_meV_per_atom": 0, "magnetic_order": "none"}, "notes_on_the_results": {"notes": ["As the Fermi level rises through the gap, the defect's charge seems to go from +3 to 0, then −2, then −3, then −4. (+3/0) isn't settled: at a charge of +2, a further electron may well be held like the one before it, but this method can't show by how much. The charge of 0 may not be stable at all, since the state at a charge of +1 may lie lower. (0/−2) lies 2.20 eV above the valence-band top and 4.12 eV below the conduction-band bottom. It takes more than one electron at once, but there the charge −1 lies 0.06 eV higher, so near that a negative U isn't shown. (−2/−3) lies 2.76 eV above the valence-band top and 3.57 eV below the conduction-band bottom. (−3/−4) lies 2.80 eV above the valence-band top and 3.53 eV below the conduction-band bottom.", "Counting from the valence-band top, the study from r²SCAN's energies, in the same gap, has (+3/0) unsettled at 1.55 eV; (0/−3) unsettled at 2.07 eV; (−3/−4) at 3.58 eV. That study's energy at a charge of −3 isn't plain r²SCAN's, whose self-interaction tends to spread a carrier. The trapped hole's energy is taken from its orbital, as calculated in the same structure without that carrier.", "At a charge of −4, its 6 nearest O (at first 2.08 Å away) move by 0.2 to 0.5 Å outwards. At a charge of −3, with one unpaired electron and 75% of the atoms' spin on one O, its 6 nearest O (at first 2.08 Å away) move by 0.2 to 0.5 Å outwards. At a charge of −2, one O atom nearby moves 1.1 Å, and then has 1 O at 1.50 Å and 1 P at 1.64 Å, while 5 other O atoms move 0.5 to 1.0 Å. At a charge of 0, one O atom nearby moves 2.8 Å, and then has 2 O at 1.43 to 1.53 Å. At a charge of +3, with one unpaired electron and 64% of the atoms' spin on one O, one O atom nearby moves 2.4 Å, into the empty site, and then has 2 O at 1.30 to 1.55 Å, while one other O atom moves 1.9 Å, and 4 atoms have between them formed 3 O–O bonds of 1.30 to 1.55 Å.", "At a charge of +3, HSE06 leaves a force of 2.4 eV/Å, net of any in the perfect cell, on an atom, so that state might gain up to some tenths of an eV by relaxing. With self-interaction taken out, the study in r²SCAN traps a hole 3.58 eV from the valence-band top, at a charge of −3. Methods can differ by half an eV or more on such a carrier, even on one structure.", "At a charge of +4 and 0 at least one starting structure didn't settle, or rearranged the whole cell, and is left out. At a charge of −2 or above, the vacancy's holes can bond the anions around it in many ways. So further starting structures brought those anions together, or moved one towards the empty site. The most promising new structures, if any, were also relaxed in r²SCAN, and count where it finds them clearly lower. A still lower one isn't ruled out.", "These further numbers aren't settled. By HSE06's own states, at +3, 0, −1, −2, −3 and −4, (+3/0) lies 1.49 eV above the valence-band top.", "The charge −3 is stable by only 0.02 eV, which is within this method's error, so it may not be stable at all. HSE06 often makes so wide a gap too narrow, by a few tenths of an eV or, in the widest, by over 2 eV, so levels may lie further from one edge or both than is given, and one just inside the true gap may be missed."]}, "run_times": {"this_property": ["Our DFT code, r²SCAN single point (36 atoms, 25 k-points): 17 s on 4 vCPUs (Intel Xeon).", "Our DFT code, HSE06 single point with band energies (36 atoms, 16 k-points, bands at 2 k-points): 89 s on 16 vCPUs (AMD EPYC).", "Our DFT code, r²SCAN single point with band energies (36 atoms, 50 k-points, bands at 4 k-points): 13 s on 16 vCPUs (Intel Xeon).", "Our DFT code, r²SCAN DFPT Γ-point phonons, permittivity and Born charges with their ground state (36 atoms, 25 k-points, further k-points of its own for the field's response): 81 s on 16 vCPUs (AMD EPYC).", "pydefect, finite-size charge corrections, 86 runs: 1 to 10 s each on 4 vCPUs, summing to 3.7 min.", "Its runs, timed or not, include those on the perfect crystal, and the semilocal search for the defect's structures."]}}